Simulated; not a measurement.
{"formula": "C11H16O2", "space_group": "P2_1", "property": "relaxed structure and formation energy", "method": {"name": "r²SCAN+rVV10", "program": "dft", "known_error": "On molecular and organic crystals with hydrogen in our tests, none with a Hubbard U, it put 14 formation energies 0.1 eV per atom below their measured enthalpies, and made volumes 5% too small, on average. Its competing phases and elements may have used any of our builds. Put on one zero, their energies agreed within 0.13 meV per atom in nine of ten, but about one magnetic run in fifty ended in another state."}, "notes": ["The hull is built from a list of measured and predicted phases of these elements, in the same method. Most of those were relaxed by a learned potential and then loosely by DFT, which in a few left the potential's cell as it was.", "The formation energy leaves out zero-point energy, which matters with so much hydrogen.", "The cohesive energy is relative to free atoms, and not to free molecules.", "An organic compound can lie far above the hull and still keep, since its bonds change only over high barriers.", "The groups are judged by their atoms' distances, and leave out bonds to metals.", "A label such as C1 counts that element's sites, in the structure's order.", "The formation energy is relative to graphite, H₂ molecules and O₂ molecules.", "Our list of phases has no other structure of this formula, so none was compared.", "In a crystal of molecules, the gap in r²SCAN+rVV10 was typically 35 to 45% narrower than by G₀W₀ in our tests."], "structure": {"cell": {"a": 6.082, "b": 6.874, "c": 11.424, "beta": 101.07}, "sites": [["C", "2a", 0.0001, 0, 0.3219], ["C", "2a", 0.0627, 0.7921, 0.293], ["C", "2a", 0.0909, 0.6154, 0.7907], ["C", "2a", 0.1144, 0.122, 0.8976], ["C", "2a", 0.1284, 0.1835, 0.7829], ["C", "2a", 0.1983, 0.1033, 0.4022], ["C", "2a", 0.2918, 0.0227, 0.9677], ["C", "2a", 0.3227, 0.1432, 0.7391], ["C", "2a", 0.404, 0.1257, 0.3473], ["C", "2a", 0.4849, 0.9842, 0.9238], ["C", "2a", 0.4993, 0.0445, 0.8092], ["H", "2a", 0.0365, 0.6523, 0.0678], ["H", "2a", 0.0227, 0.1118, 0.1459], ["H", "2a", 0.0191, 0.2709, 0.4846], ["H", "2a", 0.1331, 0.4894, 0.6259], ["H", "2a", 0.1405, 0.5533, 0.3945], ["H", "2a", 0.1152, 0.7669, 0.7683], ["H", "2a", 0.2522, 0.5582, 0.8359], ["H", "2a", 0.2004, 0.7999, 0.2435], ["H", "2a", 0.2447, 0.0184, 0.4846], ["H", "2a", 0.28, -0.0252, 0.0568], ["H", "2a", 0.335, 0.1893, 0.6497], ["H", "2a", 0.365, 0.1939, 0.2595], ["H", "2a", 0.3517, 0.5122, 0.2261], ["H", "2a", 0.3777, 0.4055, 0.0223], ["H", "2a", 0.4788, -0.0162, 0.3377], ["H", "2a", 0.5288, 0.2143, 0.4051], ["O", "2a", 0.1405, 0.6948, 0.4047], ["O", "2a", 0.1292, 0.293, 0.4336]], "relaxed_in": "r²SCAN+rVV10", "before_relaxation": {"source": "a measured one from the Crystallography Open Database", "space_group": "P2_1", "cell": {"a": 6.435, "b": 6.853, "c": 12.112, "beta": 103.75}, "sites": [["C", "2a", 0.0087, 0, 0.3208], ["C", "2a", 0.0593, 0.7869, 0.2972], ["C", "2a", 0.0643, 0.616, 0.7887], ["C", "2a", 0.11, 0.1326, 0.8899], ["C", "2a", 0.1234, 0.1856, 0.7819], ["C", "2a", 0.1941, 0.0995, 0.4045], ["C", "2a", 0.2777, 0.0377, 0.9631], ["C", "2a", 0.3094, 0.1425, 0.7486], ["C", "2a", 0.3927, 0.1276, 0.3625], ["C", "2a", 0.4608, 0.999, 0.929], ["C", "2a", 0.4767, 0.0498, 0.8206], ["H", "2a", 0.0136, 0.6611, 0.0861], ["H", "2a", 0.0528, 0.1299, 0.1754], ["H", "2a", 0.0541, 0.2713, 0.4821], ["H", "2a", 0.108, 0.4906, 0.636], ["H", "2a", 0.1106, 0.5738, 0.3966], ["H", "2a", 0.112, 0.7428, 0.7716], ["H", "2a", 0.1798, 0.5486, 0.8389], ["H", "2a", 0.187, 0.7766, 0.26], ["H", "2a", 0.239, 0.0136, 0.48], ["H", "2a", 0.2655, 0.0005, 0.0352], ["H", "2a", 0.3211, 0.1771, 0.6761], ["H", "2a", 0.3609, 0.207, 0.2953], ["H", "2a", 0.3996, 0.5211, 0.2033], ["H", "2a", 0.4248, 0.4383, 0.0214], ["H", "2a", 0.4451, 0.0029, 0.3451], ["H", "2a", 0.4997, 0.1908, 0.4202], ["O", "2a", 0.1178, 0.6925, 0.4055], ["O", "2a", 0.1274, 0.2856, 0.4358]]}}, "values": {"formation_energy_eV_per_atom": -0.232, "energy_above_hull_meV_per_atom": 122, "cohesive_energy_eV_per_atom": 4.64, "band_gap_eV": 4.53, "gap_is_direct": false, "least_direct_gap_eV": 4.54, "density_g_per_cm3": 1.28, "volume_Å3_per_atom": 8.08, "magnetic_order": "none", "covalent_groups_of_non_metals_per_formula_unit": {"C11H16O2": 1}, "dimensions_of_bonding": 0, "is_polar": true, "nearest_neighbours_Å": {"H–O": 0.98, "C–H": 1.08, "C–C": 1.39}, "neighbours": {"C1": "1 H at 1.10 Å and 3 C (1 at 1.52, 1 at 1.53 and 1 at 1.54 Å)", "C2 and C6": "1 H at 1.10 Å, 1 O at 1.44 Å and 2 C at 1.51 to 1.54 Å", "C3 and C9": "3 H at 1.09 Å and 1 C at 1.51 to 1.52 Å", "C4, C7, C8, C10 and C11": "1 H at 1.08 to 1.09 Å and 2 C at 1.39 to 1.40 Å (C–C–C 120 to 121°)", "C5": "3 C (2 at 1.40 and 1 at 1.51 Å)", "H1, H2, H4, H6, H7, H8, H9, H10, H11, H12, H13, H14, H15 and H16": "1 C at 1.08 to 1.10 Å", "H3 and H5": "1 O at 0.98 Å, facing 1 O at 1.81 to 1.85 Å (O–H···O 159 to 168°)", "O1 and O2": "1 H at 0.98 Å and 1 C at 1.44 Å"}, "lowest_mixture_of_other_formulas": [{"formula": "CH4", "space_group": "I-43m", "share_of_atoms": 0.517, "formation_energy_eV_per_atom": -0.258, "structure_is_from": "the Materials Project"}, {"formula": "C", "share_of_atoms": 0.276}, {"formula": "H2O", "space_group": "R-3", "share_of_atoms": 0.207, "formation_energy_eV_per_atom": -1.067, "structure_is_from": "the Materials Project"}], "energy_above_that_mixture_meV_per_atom": 122}, "measured": ["Measured at an unlisted temperature: a = 6.435 Å, b = 6.853 Å, c = 12.112 Å and β = 103.75° (Journal of Organic Chemistry, 2005; COD 4020081). The relaxed volume is 9.7% smaller. In the measured cell, the relaxed fractional coordinates put every atom but H within 0.23 Å of its measured place, and every H within 0.49 Å. A measured place of H is often rough, above all where it was found with X-rays, which hardly see H and put it too near the atom that it is bonded to."], "notes_on_the_results": {"notes": ["DFT reaches this structure both by itself and after a learned potential has taken the relaxation's first steps. No distortion of lower symmetry was looked for, except any that an order of spins or orbitals brings, so the crystal may be unstable against one.", "Its volume ends 10% smaller than in the measured structure from which it began. The calculation leaves out thermal and zero-point expansion.", "The strongest bonds, judged by their lengths, form separate C₁₁H₁₆O₂ groups, and the shortest contact between those is H–O at 1.81 Å. Between atoms other than H it is O–O at 2.78 Å.", "No moments survive from a start with parallel spins.", "The band gap is indirect, from a point near k = (0.33, 0, 0.33) to a point near k = (0.22, 0, 0.11). At their nearest, the two edges' k-points lie 0.19 Å⁻¹ apart. The least direct gap lies at a point near k = (0.28, 0, 0.22). Here k is in the reciprocal axes of the conventional cell."]}, "run_times": {"relaxation_and_ground_state": ["The learned potential PET-MAD, first guess at the structure, which DFT may not use (58 atoms): 64 s on 4 vCPUs (AMD EPYC).", "r²SCAN+rVV10 single point, 2 runs (58 atoms, 24 k-points, spin-polarised): 13 to 15 s each on 16 vCPUs (AMD EPYC).", "r²SCAN+rVV10 relaxation, 5 runs (58 atoms): from 10 s (18 k-points, 2 steps) to 42 s (24 k-points, 15 steps) on 16 vCPUs (AMD EPYC), summing to 1.8 min.", "r²SCAN+rVV10 single point with band energies, 3 runs (58 atoms, 24 k-points): from 11 s (bands at 11 k-points) to 25 s (bands at 76 k-points) on 16 vCPUs (AMD EPYC), summing to 54 s.", "Together these used 55 vCPU-minutes."]}}